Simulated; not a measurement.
{"formula": "Ag4Zn4In", "space_group": "I4/mmm", "property": "electric field gradients and quadrupole couplings", "method": {"name": "r²SCAN", "program": "dft", "known_error": "In our tests on 74 crystals, 83 quadrupole couplings of various elements lay typically 10% from the measured ones, and within 25% four times in five, though small ones can be far off."}, "notes": ["The gradients are for atoms at rest. Vzz is the tensor's principal value of largest size. A coupling is the size of eQVzz/h, for the isotope's tabulated quadrupole moment Q (Stone, IAEA, INDC(NDS)-0833, 2021).", "Spin–orbit coupling is left out, which can move the gradients at and beside In. In our tests it moved some heavy elements' by next to nothing, and Bi's in Bi₂Se₃ by over half."], "caution": "Some of these results are doubtful; see the notes after them.", "structure": {"cell": {"a": 8.707, "c": 3.908}, "sites": [["Ag", "8i", 0.3273, 0, 0], ["Zn", "8h", 0.326, 0.326, 0], ["In", "2a", 0, 0, 0]], "relaxed_in": "r²SCAN", "starting_structure": "a calculated one from the Alexandria database"}, "values": {"sites": {"Ag": {"Vzz_1e21_V_per_m2": -0.43, "asymmetry": 0.56}, "Zn": {"Vzz_1e21_V_per_m2": -0.87, "asymmetry": 0.29, "isotope": "67Zn", "quadrupole_coupling_size_MHz": 2.57, "highest_NQR_line_MHz": 0.76}, "In": {"Vzz_1e21_V_per_m2": 3.39, "asymmetry": 0.0, "Vzz_axis": "along c", "isotope": "115In", "quadrupole_coupling_size_MHz": 63.2, "highest_NQR_line_MHz": 10.5}}}, "ground_state": {"method": "r²SCAN", "program": "dft", "energy_above_hull_meV_per_atom": 64, "magnetic_order": "none"}, "notes_on_the_results": {"notes": ["By Löwdin's projections, In's p orbital along the axis of Vzz holds 1.05 electrons, and the two across it 1.12 each on average. These counts move charge from anions to cations, so they compare only between sites with like neighbours, and to about 0.03 electron. In our tests an imbalance of under 0.2 electron followed the gradient poorly.", "At Ag and Zn, a coarser mesh of k-points may change the gradient by up to a quarter, or by 0.04 × 10²¹ V/m² where it is small."]}, "run_times": {"this_property": ["r²SCAN single point with electric field gradients (9 atoms, 3,000 k-points): 15 s on 16 vCPUs (AMD EPYC).", "r²SCAN single point with electric field gradients (9 atoms, 1,296 k-points): 39 s on 4 vCPUs (Intel Xeon).", "r²SCAN single point (9 atoms, 648 k-points): 39 s on 4 vCPUs (Intel Xeon).", "Together these used 9.2 vCPU-minutes."]}}